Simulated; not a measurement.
{"material": "amorphous SiO₂/largely crystalline HfO₂ with an oxide layer of 50% B and 50% Pa, at 3.6×10¹⁴ cations/cm²", "family": "thinner and thicker dipole layers between amorphous silica and largely crystalline hafnia", "design": {"dopant": "Pa", "codopant": "B", "share": 50, "cations": 4}, "added_cations_1e14_per_cm2": {"B": 1.81, "Pa": 1.81}, "method": "Learned potentials made this structure. NEP89 quenched the two films, and PET-MAD relaxed them, and then, with every mass set to 25 u, melted the middle of the stack at 5000 K, held it at 3200 K for 4.5 ps, cooled it to 1400 K in 9 ps and then to 100 K, and relaxed it. r²SCAN at 500 eV (PAW, Γ point, dipole correction) then relaxed it for up to 12 steps, towards 0.12 eV/Å. Atoms tagged 0 stayed where the potentials put them, and those tagged 2 moved as one body. The undoped stacks' and crystalline oxides' values were calculated beforehand in the DFT code, with the same PAW files. A threshold shift is the vacuum step of a blank, which is the same stack with a layer of HfO₂, less this stack's. The blank's layer has as many cations as this one. What HSE06 adds to the blank is taken from a blank with eight. No cell was tested for whether bonds still join the silica to the hafnia.", "check_against_measurements": "At this dose the method failed its check. With La, Al and Y, mean shifts from the blank were 0.165 V off, where predicting no shift gives 0.166, though the three came out in the measured order. From the stack with no layer, which wasn't the check's zero, they were 0.05 V off. The measured values were interpolated or scaled from other doses, and the other elements and quantities are unchecked at this one. No measured shift was compared for B. No measured shift was compared for Pa.", "limits": "There is no silicon channel, gate metal or fixed charge, and the layer was put at the interface by hand. The potentials have no explicit long-range electrostatics. PET-MAD's energies favour large dipoles more than r²SCAN's do, so it probably exaggerates differences between layers. The slab's free faces can set its gap. The melt's height is fixed by an assumed volume for each oxide, which the added thickness mostly repeats.", "note": "This is one small glass. Its step scatters from glass to glass by 0.6 to 1.2 V, depending on the layer, so only the mean of many is a prediction. A state's shares are as the DFT code divides it among the atoms, and another division would give other shares.", "zero_of_the_shifts": "The blank only adds HfO₂ to HfO₂, which should shift nothing, yet its vacuum step lies 0.21 ± 0.05 V from that of the stack with no layer, for an unknown cause. So the zero of these shifts is unsure by about that much, and those from the blank were mostly more negative than the measured ones.", "threshold_shift_of_all_cells_V": {"mean": -0.231, "standard_error": 0.065, "cells": 126, "mean_from_the_stack_with_no_layer": -0.014}, "r2SCAN": {"vacuum_step_hafnia_less_silica_eV": -1.37, "slab_gap_eV": 2.673, "highest_filled_state_shares": {"O": 0.95, "Si": 0.0, "Hf": 0.04, "Pa": 0.0, "B": 0.0}, "lowest_empty_state_shares": {"O": 0.09, "Si": 0.0, "Hf": 0.0, "Pa": 0.91, "B": 0.0}, "threshold_shift_V": -0.336, "largest_force_left_eV_per_angstrom": 0.055, "dopants": {"B": {"effective_coordination_number": 2.91, "oxygen_bond_angstrom": 1.368, "share_of_its_oxygens_on_Si": 0.17, "share_of_its_oxygens_on_Hf": 0.83}, "Pa": {"effective_coordination_number": 5.43, "oxygen_bond_angstrom": 2.181, "share_of_its_oxygens_on_Si": 0.25, "share_of_its_oxygens_on_Hf": 0.83}}, "Si_O_Si_bridges": 42, "oxygens_on_one_Si": 12, "O_O_bonds": 0}, "structure_from_the_learned_potentials": {"cell_angstrom": [10.5, 10.5, 28.0], "elements": "O O O O O Si Si O Si Si Si Si O O O O O O Si O O O Si O Si Si O Si Si O O O O O O Si O O O O Si O O O O Si Si Si O O O Si Si Si O O O O O O O Si O O O Si O O Si Si O O Hf Hf O Hf Hf O Hf O O O O O Hf O O O O Hf O O Hf Hf Hf Hf Hf O Hf O O Hf Hf O O O O O O O O Hf O O Hf O Hf O O O O O Hf O O Hf O O O O O Hf O O O O Hf O Hf O O O Hf O O O O O O O Pa O B Pa O B", "tags": "111000101010110100111100010011000101110011101011010100111101110001110000212121122211121111122121111122212111222222222221211111122122211121121222111111111111", "positions_angstrom": [[5.353, 2.698, 9.814], [10.206, 8.11, 8.828], [8.569, 10.232, 12.904], [3.056, 2.138, 5.283], [9.836, 2.84, 7.576], [6.588, 8.017, 8.533], [9.097, 9.098, 11.89], [6.633, 6.939, 7.329], [3.061, 8.259, 9.399], [5.746, 5.693, 6.841], [5.981, 4.319, 12.547], [9.728, 3.36, 6.022], [9.169, 9.879, 10.46], [0.015, 0.98, 14.772], [7.892, 8.933, 8.378], [0.899, 1.186, 12.376], [4.562, 0.267, 6.451], [6.863, 2.815, 7.516], [7.544, 6.574, 10.829], [2.396, 3.179, 13.898], [6.343, 2.753, 12.129], [6.433, 7.336, 9.96], [1.737, 2.535, 6.117], [1.404, 1.349, 7.193], [3.181, 6.99, 6.696], [10.107, 6.567, 9.44], [0.522, 5.616, 8.525], [4.098, 9.515, 7.317], [8.124, 7.685, 15.547], [3.275, 9.859, 12.153], [2.936, 9.624, 8.469], [5.341, 8.984, 8.206], [10.031, 4.957, 6.147], [9.629, 2.709, 11.64], [1.696, 6.51, 6.295], [0.643, 2.322, 11.186], [4.32, 8.425, 10.371], [8.053, 1.814, 14.95], [3.284, 7.019, 8.331], [5.412, 4.876, 8.202], [4.718, 9.451, 11.506], [0.636, 1.756, 9.664], [6.808, 5.388, 11.644], [1.871, 3.975, 6.885], [4.33, 4.48, 12.403], [6.883, 3.196, 5.921], [1.044, 7.486, 11.71], [3.06, 3.423, 12.442], [3.531, 8.483, 6.194], [1.658, 6.842, 13.023], [0.426, 2.668, 5.161], [5.361, 8.583, 14.143], [5.512, 3.273, 8.316], [0.095, 1.511, 8.149], [8.571, 6.06, 9.653], [8.251, 7.704, 11.771], [1.883, 8.054, 10.449], [0.128, 6.396, 10.957], [6.562, 4.777, 5.792], [3.86, 2.01, 12.054], [5.508, 0.315, 11.039], [9.272, 9.469, 8.907], [9.449, 0.382, 8.051], [4.343, 6.039, 6.116], [8.344, 2.953, 5.314], [5.289, 1.9, 11.218], [1.833, 3.474, 11.357], [5.647, 8.668, 12.553], [0.892, 5.282, 6.987], [4.426, 1.811, 6.074], [4.299, 2.592, 7.497], [5.72, 2.302, 5.226], [7.446, 1.87, 22.409], [0.528, 3.236, 18.68], [2.193, 0.726, 22.828], [0.399, 8.214, 18.602], [3.945, 1.877, 22.408], [4.077, 6.919, 16.753], [9.328, 1.527, 13.24], [2.19, 5.98, 22.836], [0.442, 3.13, 20.83], [9.193, 8.42, 22.778], [2.559, 6.012, 15.32], [2.364, 7.105, 18.85], [2.093, 0.321, 17.552], [5.697, 0.726, 22.832], [6.771, 8.153, 14.798], [1.842, 1.802, 18.742], [2.069, 9.53, 19.167], [7.316, 2.562, 18.74], [0.346, 9.856, 17.16], [0.44, 5.655, 21.022], [3.94, 7.13, 22.406], [7.998, 3.821, 15.203], [9.193, 9.788, 21.299], [7.603, 8.853, 18.651], [9.241, 0.481, 16.428], [9.827, 3.639, 14.391], [0.951, 7.392, 14.85], [0.812, 7.086, 16.9], [9.19, 5.978, 22.839], [0.442, 1.873, 22.409], [5.694, 9.791, 21.303], [7.543, 3.782, 17.119], [5.692, 5.982, 22.835], [1.805, 9.14, 14.812], [4.605, 9.98, 14.516], [9.041, 4.133, 19.121], [7.445, 0.405, 21.011], [5.692, 3.168, 22.783], [9.193, 3.165, 22.791], [2.192, 9.794, 21.3], [2.189, 8.421, 22.772], [0.442, 8.381, 20.819], [7.443, 7.127, 22.408], [0.442, 0.408, 21.013], [9.192, 4.537, 21.316], [7.452, 3.128, 20.83], [5.689, 8.422, 22.778], [5.795, 9.648, 19.172], [3.943, 8.382, 20.82], [2.38, 1.363, 15.784], [7.711, 5.693, 18.184], [1.851, 4.59, 19.191], [1.082, 4.182, 16.815], [0.95, 2.869, 15.342], [4.34, 7.336, 14.397], [7.447, 8.377, 20.822], [3.942, 5.654, 21.023], [9.469, 7.64, 14.669], [3.946, 0.408, 21.016], [5.692, 4.542, 21.314], [2.194, 3.167, 22.783], [7.971, 6.147, 16.176], [9.367, 9.561, 19.254], [6.023, 4.55, 19.091], [0.441, 7.129, 22.405], [9.045, 7.099, 18.682], [2.442, 5.587, 17.476], [9.191, 0.721, 22.829], [8.268, 8.943, 16.649], [7.444, 5.654, 21.022], [2.19, 4.54, 21.312], [3.944, 3.13, 20.826], [6.538, 4.44, 14.057], [7.91, 0.86, 17.92], [10.208, 2.118, 17.042], [6.403, 7.217, 18.327], [5.398, 2.447, 18.339], [4.041, 4.367, 17.701], [4.15, 8.29, 18.551], [0.128, 8.72, 12.28], [3.711, 6.76, 15.434], [2.65, 0.288, 13.877], [3.769, 9.76, 17.221], [5.028, 3.776, 18.356]]}, "structure_after_r2SCAN": {"cell_angstrom": [10.5, 10.5, 28.0], "elements": "O O O O O Si Si O Si Si Si Si O O O O O O Si O O O Si O Si Si O Si Si O O O O O O Si O O O O Si O O O O Si Si Si O O O Si Si Si O O O O O O O Si O O O Si O O Si Si O O Hf Hf O Hf Hf O Hf O O O O O Hf O O O O Hf O O Hf Hf Hf Hf Hf O Hf O O Hf Hf O O O O O O O O Hf O O Hf O Hf O O O O O Hf O O Hf O O O O O Hf O O O O Hf O Hf O O O Hf O O O O O O O Pa O B Pa O B", "tags": "111000101010110100111100010011000101110011101011010100111101110001110000212121122211121111122121111122212111222222222221211111122122211121121222111111111111", "positions_angstrom": [[5.371, 2.784, 9.833], [10.246, 8.158, 8.915], [8.793, 10.352, 12.942], [3.056, 2.138, 5.283], [9.836, 2.84, 7.576], [6.588, 8.017, 8.533], [9.171, 9.19, 11.88], [6.633, 6.939, 7.329], [3.128, 8.272, 9.421], [5.746, 5.693, 6.841], [6.159, 4.38, 12.588], [9.728, 3.36, 6.022], [9.099, 9.965, 10.454], [0.414, 1.304, 14.855], [7.892, 8.933, 8.378], [1.118, 1.259, 12.35], [4.562, 0.267, 6.451], [6.863, 2.815, 7.516], [7.62, 6.662, 10.857], [2.539, 3.369, 13.843], [6.485, 2.821, 12.118], [6.466, 7.36, 9.98], [1.737, 2.535, 6.117], [1.404, 1.349, 7.193], [3.181, 6.99, 6.696], [10.179, 6.596, 9.487], [0.522, 5.616, 8.525], [4.098, 9.515, 7.317], [8.462, 8.214, 15.649], [3.436, 9.979, 12.28], [2.936, 9.624, 8.469], [5.341, 8.984, 8.206], [10.031, 4.957, 6.147], [9.852, 2.845, 11.784], [1.696, 6.51, 6.295], [0.805, 2.402, 11.178], [4.377, 8.53, 10.411], [8.468, 2.007, 15.052], [3.284, 7.019, 8.331], [5.412, 4.876, 8.202], [4.818, 9.563, 11.527], [0.635, 1.812, 9.669], [6.954, 5.458, 11.69], [1.871, 3.975, 6.885], [4.512, 4.575, 12.4], [6.883, 3.196, 5.921], [1.108, 7.513, 11.756], [3.22, 3.559, 12.396], [3.531, 8.483, 6.194], [1.702, 6.965, 13.13], [0.426, 2.668, 5.161], [5.722, 8.973, 14.15], [5.512, 3.273, 8.316], [0.095, 1.511, 8.149], [8.635, 6.131, 9.689], [8.318, 7.795, 11.805], [2.0, 8.004, 10.5], [0.222, 6.392, 11.001], [6.562, 4.777, 5.792], [4.004, 2.108, 12.113], [5.579, 0.414, 10.975], [9.26, 9.487, 8.924], [9.449, 0.382, 8.051], [4.343, 6.039, 6.116], [8.344, 2.953, 5.314], [5.407, 1.986, 11.225], [2.026, 3.537, 11.272], [5.879, 8.894, 12.536], [0.892, 5.282, 6.987], [4.426, 1.811, 6.074], [4.299, 2.592, 7.497], [5.72, 2.302, 5.226], [7.973, 2.37, 22.534], [1.052, 3.697, 18.801], [2.72, 1.226, 22.954], [0.903, 8.654, 18.736], [4.472, 2.377, 22.534], [4.485, 7.448, 16.865], [9.654, 1.565, 13.305], [2.717, 6.48, 22.962], [0.969, 3.63, 20.955], [9.72, 8.92, 22.903], [3.013, 6.414, 15.434], [2.867, 7.585, 18.97], [2.571, 0.815, 17.667], [6.224, 1.226, 22.957], [7.17, 8.722, 14.814], [2.388, 2.287, 18.88], [2.614, 10.009, 19.277], [7.85, 3.072, 18.871], [0.862, 10.236, 17.287], [0.967, 6.155, 21.147], [4.467, 7.63, 22.532], [8.265, 3.973, 15.262], [9.72, 10.288, 21.425], [8.083, 9.33, 18.824], [9.725, 0.844, 16.615], [10.133, 4.108, 14.683], [1.291, 7.674, 14.992], [1.233, 7.441, 17.058], [9.717, 6.478, 22.964], [0.969, 2.373, 22.535], [6.221, 10.291, 21.429], [8.052, 4.245, 17.192], [6.219, 6.482, 22.961], [2.147, 9.401, 14.836], [4.914, 10.355, 14.472], [9.551, 4.598, 19.215], [7.972, 0.905, 21.136], [6.219, 3.668, 22.909], [9.721, 3.665, 22.917], [2.719, 10.294, 21.425], [2.716, 8.921, 22.897], [0.969, 8.881, 20.944], [7.97, 7.627, 22.534], [0.969, 0.908, 21.139], [9.719, 5.037, 21.442], [7.979, 3.628, 20.956], [6.216, 8.922, 22.903], [6.275, 10.143, 19.308], [4.47, 8.882, 20.945], [2.76, 1.712, 15.818], [8.157, 6.202, 18.262], [2.358, 5.071, 19.31], [1.627, 4.565, 16.925], [1.283, 3.261, 15.469], [4.796, 7.681, 14.492], [7.974, 8.877, 20.947], [4.469, 6.154, 21.148], [9.847, 8.129, 14.836], [4.473, 0.908, 21.141], [6.22, 5.042, 21.439], [2.722, 3.668, 22.909], [8.223, 6.741, 16.318], [9.875, 10.045, 19.36], [6.546, 5.035, 19.211], [0.968, 7.629, 22.531], [9.504, 7.592, 18.788], [2.926, 6.039, 17.604], [9.718, 1.221, 22.955], [8.638, 9.449, 16.77], [7.972, 6.154, 21.148], [2.717, 5.041, 21.438], [4.472, 3.63, 20.952], [6.755, 4.481, 14.086], [8.423, 1.362, 18.066], [10.765, 2.466, 17.191], [6.828, 7.727, 18.509], [5.931, 2.945, 18.439], [4.582, 4.88, 17.798], [4.63, 8.805, 18.667], [0.208, 8.803, 12.162], [4.142, 7.192, 15.554], [2.92, 0.592, 13.937], [4.257, 10.28, 17.337], [5.553, 4.266, 18.461]]}, "run_times": ["melt and quench of 2 cells with the learned potential PET-MAD, 64 runs (156 atoms): 2,902 to 4,770 s each on 4 vCPUs (AMD EPYC).", "r²SCAN relaxation, 127 runs (156 atoms): 248 to 3,036 s each on 16 vCPUs (AMD EPYC, Intel Xeon).", "HSE06 single point, 4 runs (156 atoms): 382 to 562 s each on 16 vCPUs (AMD EPYC)."]}